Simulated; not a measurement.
{"formula": "C8H8Cu2Mo4N4O13", "space_group": "P-1", "property": "magnetic ground state among collinear orders", "method": {"name": "r²SCAN+rVV10", "program": "dft", "known_error": "On insulators without a U in our tests, it told rightly whether a magnet has a net moment or is an antiferromagnet in 124 of 135, missed measured ordered moments by 0.4 μB on average, and gave an order to 9 of 22 that really have none. Its competing phases and elements may have used any of our builds. Put on one zero, their energies agreed within 0.13 meV per atom in nine of ten, but about one magnetic run in fifty ended in another state."}, "notes": ["r²SCAN binds monovalent Cu in oxides too weakly against divalent Cu and the metal, by about 0.1 eV for each Cu atom in our test against measurement. So it makes Cu₂O unstable against CuO and Cu, though the real one is stable.", "r²SCAN+rVV10 puts Cu's and Ag's filled d levels too high, so such a compound's gap is typically 0.8 to 1.5 eV too narrow, and can close."], "values": {"magnetic_order": "none", "kind_of_order_is_decided_in_this_method": true, "net_moment_μB_per_formula_unit": 0.0}, "structure": {"cell": {"a": 9.705, "b": 9.683, "c": 10.557, "alpha": 89.72, "beta": 73.56, "gamma": 72.4}, "sites": [["Cu", "2i", 0.0114, 0.2259, 0.422], ["Cu", "2i", 0.0776, 0.029, 0.6434], ["Mo", "2i", 0.096, 0.1925, 0.9433], ["Mo", "2i", 0.0968, 0.4542, 0.7159], ["Mo", "2i", 0.1865, 0.4608, 0.0199], ["Mo", "2i", 0.2085, 0.7232, 0.7965], ["C", "2i", 0.2332, 0.8149, 0.2035], ["C", "2i", 0.2594, 0.6056, 0.3685], ["C", "2i", 0.3314, 0.0996, 0.2823], ["C", "2i", 0.362, 0.6936, 0.1653], ["C", "2i", 0.3742, 0.5843, 0.2496], ["C", "2i", 0.3826, 0.908, 0.4591], ["C", "2i", 0.4772, 0.0032, 0.2574], ["C", "2i", 0.4965, 0.0962, 0.6515], ["O", "2i", 0.0018, 0.6103, 0.9161], ["O", "2i", 0.021, 0.4175, 0.3544], ["O", "2i", 0.058, 0.6119, 0.1578], ["O", "2i", 0.0928, 0.8248, 0.7017], ["O", "2i", 0.0923, 0.8301, 0.9638], ["O", "2i", 0.1367, 0.0919, 0.7945], ["O", "2i", 0.1863, 0.3097, 0.6004], ["O", "2i", 0.2157, 0.0914, 0.0233], ["O", "2i", 0.2086, 0.3314, 0.8692], ["O", "2i", 0.2485, 0.5443, 0.6969], ["O", "2i", 0.289, 0.5693, 0.926], ["O", "2i", 0.308, 0.3529, 0.0939], ["O", "2i", 0.3713, 0.7656, 0.7453], ["N", "2i", 0.1258, 0.8302, 0.3186], ["N", "2i", 0.1407, 0.7259, 0.4031], ["N", "2i", 0.2191, 0.0979, 0.3888], ["N", "2i", 0.2446, 0.0022, 0.4788], ["H", "2i", 0.2128, 0.9036, 0.1411], ["H", "2i", 0.261, 0.5251, 0.4401], ["H", "2i", 0.3013, 0.1811, 0.2159], ["H", "2i", 0.3948, 0.8358, 0.5369], ["H", "2i", 0.3863, 0.1741, 0.6622], ["H", "2i", 0.4468, 0.6862, 0.0711], ["H", "2i", 0.4351, 0.9916, 0.8308], ["H", "2i", 0.4682, 0.4847, 0.2256]], "relaxed_in": "r²SCAN+rVV10", "starting_structure": "a measured one from the Crystallography Open Database"}, "ground_state": {"method": "r²SCAN+rVV10", "program": "dft", "energy_above_hull_meV_per_atom": 213}, "notes_on_the_results": {"notes": ["No lower state came from starting with parallel or opposed spins."]}}